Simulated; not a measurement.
{"material": "amorphous Hf₆₃Si₃₇ oxide", "family": "amorphous high-κ oxides", "design": {"base": "Hf", "second": "Si", "second_percent": 37, "third": null, "third_percent": 0, "fourth": null, "fourth_percent": 0, "nitrogen": 0}, "nominal_atomic_percent": {"Hf": 21.0, "O": 66.67, "Si": 12.33}, "method": "The learned potential PET-MAD-S 1.6 cooled 6 melts of about 100 atoms (starting temperature 4000 to 4500 K) at 87 to 99 K/ps, with its pressure corrected to DFT's, to 45% of their starting temperature, and then to 300 K in a few ps. r²SCAN+rVV10 then relaxed each glass's atoms and volume at 0 K. Springs kept the hot anions from pairing. So fast a quench leaves more disorder than a real glass has, and the composition may really crystallise or unmix. VASP then calculated the cells in r²SCAN+rVV10 at one k-point, without spin. A learned potential proposes how the ions follow a strain or a field, and directions in which it slides are pinned. That can leave one cell's modulus a fifth too high. The moduli are Voigt's averages, an upper bound. Neighbours are counted within 1.32 times the cation's usual distance to its three nearest anions, and their means are over the cations. The mean bond length averages each kind of bond's median. The formation energy is from the elements' crystals and molecules, with no correction. The electrons' responses are plain r²SCAN's. The spectrum is of independent electrons on a finer mesh, with the empty bands raised by HSE06's shift. Tauc's line is fitted where α is 30,000 to 200,000 per cm, and no gap is given where it ends well below the cells' lowest transitions. The index is at 633 nm, from ε∞ in a finite field, with that spectrum's dispersion.", "check_against_measurements": {"summary": "Against measurements on dense films and bulk glasses of oxides and oxynitrides, this method's mean error, and its root-mean-square error in a change, were: density 1% low and 5% (45 cases); Young's modulus 18% low and 21% (29 cases); index 1% high and 3% (34 cases); dielectric constant κ 3% low and 37% (76 cases); Tauc gap 13% low and 23% (31 cases, and 1 with no value). Over amorphous materials of all sorts, they were 1% high and 2% for 50 bond lengths, and 1% high and 13% for 53 coordination numbers. No formation energy or thermal conductivity was compared.", "properties": {"density": {"bar": "met", "least_change_taken_as_resolved": "12%"}, "Young's modulus": {"bar": "missed, with an error in a change of 21% (23% among films), against a bar of 11% and 64% for predicting no change", "least_change_taken_as_resolved": "26%"}, "refractive index": {"bar": "missed, with an error in a change of 4.1% among films, against a bar of 3.5% and 19% for predicting no change", "least_change_taken_as_resolved": "7%"}, "dielectric constant κ": {"bar": "missed, with an error in a change of 37% (45% among films), against a bar of 15% and 90% for predicting no change", "least_change_taken_as_resolved": "57%"}, "Tauc gap": {"bar": "missed, with an error in a change of 23%, against a bar of 9% and 39% for predicting no change", "least_change_taken_as_resolved": "26%"}, "mean bond length": {"bar": "missed, with an error in a change of 2.7% among films, against a bar of 2% and 22% for predicting no change", "least_change_taken_as_resolved": "4%"}, "mean coordination number": {"bar": "missed, with an error in a change of 13% (15% among films), against a bar of 10% and 69% for predicting no change", "least_change_taken_as_resolved": "17%"}}}, "density_g_per_cm3": {"mean": 6.676, "standard_error": 0.121, "cells": 6}, "youngs_modulus_gpa": {"mean": 110.186, "standard_error": 5.124, "cells": 6}, "refractive_index": {"mean": 1.859, "standard_error": 0.021, "cells": 4}, "static_dielectric_constant": {"mean": 11.704, "standard_error": 0.875, "cells": 4}, "tauc_gap_ev": {"mean": 5.725, "standard_error": 0.027, "cells": 4}, "mean_coordination": {"mean": 5.4, "standard_error": 0.044, "cells": 6}, "mean_bond_length_angstrom": {"mean": 1.971, "standard_error": 0.005, "cells": 6}, "formation_energy_ev_per_atom": {"mean": -3.401, "standard_error": 0.004, "cells": 6}, "neighbours": {"Hf": {"O": {"number": 6.175, "median_distance_angstrom": 2.104}}, "O": {"Hf": {"number": 1.945, "median_distance_angstrom": 2.104}, "Si": {"number": 0.755, "median_distance_angstrom": 1.629}}, "Si": {"O": {"number": 4.081, "median_distance_angstrom": 1.629}}}, "spectrum": {"note": "Near and below the gap it includes the defect states that so fast a quench leaves.", "photon_energy_ev": [4.7, 5.2, 5.7, 6.2, 6.7, 7.2, 7.7, 8.2, 8.7], "epsilon_2": [0.0, 0.004, 0.027, 0.204, 0.782, 1.745, 2.914, 3.536, 3.755]}, "notes_on_the_results": {"remarks": ["HSE06's highest filled and lowest empty levels at Γ, which may be a defect's, lie 5.75, 5.25, 5.46, 5.02 eV apart in the cells. It puts the six levels on each side of the gap 1.13 eV further apart, on average, than r²SCAN does.", "Tauc's line is fitted to the cells' mean r²SCAN spectrum of independent electrons, raised by that much, where α is 30,000 to 200,000 cm⁻¹. α first reaches 10,000 cm⁻¹ at 5.95 eV and 100,000 cm⁻¹ at 6.65 eV.", "The cells' own indices are 1.860, 1.865, 1.803, 1.907, and those cells' mean density is 6.594 g/cm³."]}, "run_times": ["melt and quench on the learned potential PET-MAD-S 1.6 (with VASP's single points, to correct its pressure), 6 runs (99 to 102 atoms): 6,212 to 6,735 s each on 4 vCPUs (AMD EPYC).", "r²SCAN+rVV10 relaxation in VASP, 6 runs (99 to 102 atoms): 261 to 898 s each on 16 vCPUs (AMD EPYC, Intel Xeon).", "r²SCAN response to a field in VASP, 4 runs (99 to 102 atoms): 1,062 to 1,777 s each on 16 vCPUs (AMD EPYC).", "r²SCAN+rVV10 force constants in VASP, 4 runs (99 to 102 atoms): 595 to 859 s each on 16 vCPUs (AMD EPYC, Intel Xeon).", "r²SCAN+rVV10 elastic constants in VASP, 6 runs (99 to 102 atoms): 763 to 1,126 s each on 16 vCPUs (AMD EPYC, Intel Xeon).", "HSE06 levels in VASP, 4 runs (99 to 102 atoms): 181 to 323 s each on 16 vCPUs (AMD EPYC).", "r²SCAN optical spectrum in VASP, 4 runs (99 to 102 atoms): 579 to 737 s each on 16 vCPUs (AMD EPYC)."]}